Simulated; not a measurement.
{"formula": "Ca5NbN5", "space_group": "Cm", "property": "refractive index and optical absorption", "method": {"name": "r²SCAN by independent particles, moved to HSE06's gap, without excitons, local fields, phonons or spin–orbit coupling", "program": "dft", "known_error": "In our tests on 54 crystals with direct gaps over 1.2 eV, it missed the refractive index measured below the gap by 3% on average, while Abbe numbers were about a quarter too high, and absorption near the edge was often only half the measured."}, "notes": ["The onsets share the error of HSE06's gap. In our tests on 150 semiconductors to which it gave 1 to 4 eV, HSE06 missed the measured gap by 0.3 eV on average, and was up to about 1 eV too narrow in ionic ones."], "structure": {"cell": {"a": 11.963, "b": 6.936, "c": 8.788, "beta": 100.24}, "sites": [["Ca", "2a", 0, 0, 0], ["Ca", "2a", 0.0966, 0, 0.6746], ["Ca", "2a", 0.3665, 0, 0.3343], ["Ca", "2a", 0.5064, 0, 0.0434], ["Ca", "4b", 0.1226, 0.2413, 0.3493], ["Ca", "4b", 0.2376, 0.2552, 0.0173], ["Ca", "4b", 0.3622, 0.261, 0.6572], ["Nb", "2a", 0.6081, 0, 0.7299], ["Nb", "2a", 0.871, 0, 0.2797], ["N", "2a", 0.1835, 0, 0.1551], ["N", "2a", 0.2468, 0, 0.541], ["N", "2a", 0.5573, 0, 0.5103], ["N", "2a", 0.7035, 0, 0.2029], ["N", "2a", 0.7745, 0, 0.8067], ["N", "2a", 0.9256, 0, 0.4987], ["N", "4b", 0.0487, 0.2764, 0.833], ["N", "4b", 0.4276, 0.2741, 0.1816]], "relaxed_in": "r²SCAN", "starting_structure": "a calculated one from the Materials Project"}, "values": {"refractive_index_at_long_wavelengths": 2.4, "electronic_permittivity": 5.75, "refractive_index_at_589_nm": 2.68, "refractive_index_at_589_nm_by_polarisation": {"along b": 2.49, "perpendicular to the bc plane": 2.52, "along c": 3.02}, "birefringence_at_long_wavelengths": 0.133, "birefringence_at_589_nm": 0.526, "abbe_number": null, "onset_of_direct_absorption_at_1_per_μm_eV": 1.71, "onset_above_band_gap_eV": 0.16, "onset_of_direct_absorption_at_10_per_μm_eV": 2.29, "direct_absorption_at_589_nm_per_μm": 5.3, "efficiency_of_an_ideal_solar_cell_0.5_μm_thick_by_direct_absorption_percent": 25.6}, "ground_state": {"method": "r²SCAN", "program": "dft", "energy_above_hull_meV_per_atom": 18, "magnetic_order": "none"}, "notes_on_the_results": {"notes": ["Every transition is moved up by 0.55 eV, which makes the least direct gap 1.60 eV, as in HSE06. The band gap in HSE06 is 1.55 eV, and without phonons nothing is absorbed between the two.", "The transition across r²SCAN's least direct gap, at Γ, is weak: its Kane energy 2|p|²/m is 0.18 eV, as a mean over polarisations. The first transition at that point whose mean Kane energy is 1 eV or more lies 2.15 eV higher.", "Some polarisation reaches 1 per μm at 1.62 eV, and at 1.80 eV all of them do, a spread of 0.18 eV. The first polarisation lies along b and the last at 7° from c, 90° apart.", "Up to 9 eV, the mean ε₂, smoothed, has peaks of 2.1 at 2.3 eV and 6.9 at 5.7 eV.", "Light of 589 nm lies above the direct gap, so the index there is the real part of a complex one, which we haven't tested and which can change fast with the wavelength. The mean index doesn't rise from 656 nm to 486, where it is 2.68 and 2.36, so it has no Abbe number.", "Sunlight (AM1.5G) offers 27.2 mA/cm² above the band gap of 1.55 eV, of which a film 500 nm thick on a mirror, with no reflection at its front, absorbs 22.3. With only the radiative loss of a perfect absorber with that gap, a film's efficiency would be 25.6%.", "The remaining notes are on the crystal's structure and ground state.", "The crystal lies 18 meV per atom above another structure of this formula, one built by analogy with a form of Sr₅NbN₅, in space group Pbcm.", "At its size, the gap in r²SCAN is typically 20 to 40% too narrow, by our tests, and can be under half the real one."]}, "run_times": {"this_property": ["HSE06 single point with band energies (22 atoms, 48 k-points, bands at 3 k-points): 84 s on 16 vCPUs (AMD EPYC).", "r²SCAN single point with independent-particle optics, 2 runs (22 atoms, 48 k-points): 58 s (1 k-point for the optics, 90 empty bands) and 12 min (134 empty bands) on 4 vCPUs (AMD EPYC).", "Together these used 72 vCPU-minutes."]}}